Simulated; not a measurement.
{"formula": "Sr6AgGa", "space_group": "I4/mmm", "property": "magnetic moments under pressure", "method": {"name": "r²SCAN, from cells of slightly less and more volume with the shape and atoms relaxed, at 0 K", "program": "dft", "known_error": "In our tests of r²SCAN on three strongly magnetic metals, the net moment's fall with pressure was within 12% of the measured one in two of them, but three times too small in YFe₂, and in 29 crystals whose d ln m/d ln V was 1 or more, another meta-GGA found no magnetic order in half, and typically differed by a factor of two in the rest."}, "caution": "The crystal's structure or ground state is in some doubt; see the notes after the results.", "values": {"log_moment_slope_with_log_volume": 0.1, "hydrostatic_bulk_modulus_GPa": 18.0}, "structure": {"cell": {"a": 5.632, "c": 21.216}, "sites": [["Sr", "4e", 0, 0, 0.2522], ["Sr", "8g", 0, 0.5, 0.0875], ["Ag", "2a", 0, 0, 0], ["Ga", "2b", 0, 0, 0.5]], "relaxed_in": "r²SCAN", "starting_structure": "a calculated one from the Alexandria database"}, "ground_state": {"method": "r²SCAN", "program": "dft", "energy_above_hull_meV_per_atom": 32, "magnetic_order": "antiferromagnetic"}, "notes_on_the_results": {"notes": ["With 2% less and more volume (steps of 0.02 in ln V), and the shape and atoms relaxed, in the same magnetic order, the pressure changes by +0.37 and −0.35 GPa, which is a bulk modulus of 18.0 GPa. Each 1% of volume changes a by 0.34% and c by 0.31%.", "The integral of the spin density's size, which is 0.33 μB per atom, changes by −0.23% when squeezed and by +0.18% when stretched, so d ln m/d ln V is 0.10.", "The remaining notes are on the crystal's structure and ground state.", "Only some starts reach its moments, and DFT often gives such a metal moments that the real one lacks, so this one's may not be real."]}, "run_times": {"this_property": ["r²SCAN relaxation in a fixed cell, 5 runs (16 atoms, 243 k-points, spin-polarised): from 36 s (1 step) to 85 s (2 steps) on 16 vCPUs (Intel Xeon), summing to 5.5 min."]}}